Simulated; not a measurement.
{"formula": "CrPaOsO6", "space_group": "P-31c", "property": "relaxed structure and formation energy", "method": {"name": "r²SCAN+U (U = 1 eV on Cr)", "program": "dft", "known_error": "On oxides and halides with a U in our tests, it missed measured formation enthalpies by 0.03 eV per atom and volumes by 1% on average."}, "notes": ["A learned potential took the relaxation's first steps, and DFT finished it. No distortion of lower symmetry was looked for, except any that an order of spins or orbitals brings, so the crystal may be unstable against one.", "The values with spin–orbit coupling rest on a further run, with no atom moved and the spins started along c. All the others leave it out. With Pa to Cm we haven't tested the coupling's effect on the formation energy against measurement, and it can differ much between functionals and between programs.", "The hull is built from a list of measured and predicted phases of these elements, in the same method. Most of those were relaxed by a learned potential and then loosely by DFT, which in a few left the potential's cell as it was.", "The energies of the metals with a U, and of O₂, F₂ and Cl₂, each have a shift that is fitted to measured formation enthalpies.", "Through its 6 O, Cr shares edges with 3 Pa, and corners with 6 Os. Through its 6 O, Pa shares edges with 3 Cr, and corners with 6 Os. Through its 6 O, Os shares corners with 6 Cr and 6 Pa.", "Our list of phases has no other structure of this formula, so none was compared.", "Few compounds of Pa have been made, so a missing competing phase is likelier than usual.", "Protactinium has no stable isotope, so this crystal is radioactive.", "Its two gaps alone don't show whether spin–orbit coupling has inverted the bands.", "The magnetic orders were compared without spin–orbit coupling, which is strong on Os, and can change which is lowest.", "r²SCAN+U can choose the wrong magnetic order, or give one to a crystal that really has none."], "caution": "Some of these results are doubtful; see the notes after them.", "values": {"formation_energy_eV_per_atom": -2.377, "energy_above_hull_meV_per_atom": 212, "band_gap_eV": 0.09, "gap_is_direct": false, "least_direct_gap_eV": 0.11, "density_g_per_cm3": 9.08, "volume_Å3_per_atom": 11.57, "magnetic_order": "ferrimagnetic", "kind_of_order_is_decided_in_this_method": false, "net_moment_μB_per_formula_unit": 1.0, "formation_energy_with_spin_orbit_eV_per_atom": -2.398, "band_gap_with_spin_orbit_eV": 0.11, "dimensions_of_bonding": 3, "is_polar": false, "nearest_neighbours_Å": {"Cr–O": 2.0, "Os–O": 2.02, "Pa–O": 2.18}, "neighbours": {"Cr": "6 O at 2.00 Å [CrO₆ octahedron, angles 82 to 94°]", "Pa": "6 O at 2.18 Å [PaO₆ octahedron, angles 82 to 98°]", "Os": "6 O at 2.02 Å [OsO₆ octahedron, angles 86 to 94°]", "O": "1 Cr at 2.00 Å, 1 Os at 2.02 Å and 1 Pa at 2.18 Å"}, "shortest_distances_of_other_pairs_Å": {"Cr–Pa": 3.05, "Cr–Os": 3.73, "Pa–Os": 3.73}, "lowest_mixture_of_other_formulas": [{"formula": "CrOsO4", "space_group": "P-42_1m", "share_of_atoms": 0.533, "formation_energy_eV_per_atom": -1.722, "structure_is_from": "our own calculations"}, {"formula": "Pa2O5", "space_group": "R-3m", "share_of_atoms": 0.311, "formation_energy_eV_per_atom": -3.954, "structure_is_from": "our own calculations"}, {"formula": "CrPaO4", "space_group": "Pbcn", "share_of_atoms": 0.133, "formation_energy_eV_per_atom": -3.303, "structure_is_by_analogy": true}, {"formula": "Os", "share_of_atoms": 0.022}], "energy_above_that_mixture_meV_per_atom": 212}, "structure": {"cell": {"a": 5.276, "c": 8.639}, "sites": [["Cr", "2c", "1/3", "2/3", 0.25], ["Pa", "2d", "2/3", "1/3", 0.25], ["Os", "2b", 0, 0, 0], ["O", "12i", 0.0267, 0.3361, 0.1249]], "relaxed_in": "r²SCAN+U (U = 1 eV on Cr)", "before_relaxation": {"source": "a calculated one from the Alexandria database", "space_group": "P-31c", "cell": {"a": 5.333, "c": 8.789}, "sites": [["Cr", "2c", "1/3", "2/3", 0.25], ["Pa", "2d", "2/3", "1/3", 0.25], ["Os", "2b", 0, 0, 0], ["O", "12i", 0.0198, 0.331, 0.1252]]}}, "notes_on_the_results": {"notes": ["The formation energy is relative to Cr's fitted energy, tetragonal Pa, hcp Os and O₂'s fitted energy.", "The magnetic order is undecided, since the states that were compared may fill their orbitals differently.", "In its magnetic order, a distortion strains the crystal by up to 0.8% and shifts atoms by up to 0.03 Å, which is averaged out in the structure that is given. Before that averaging, Os has 6 O (2 at 2.00, 2 at 2.02 and 2 at 2.03 Å).", "Occupations of the d shells' natural orbitals, out of 1 for each spin, with U = 1 eV on Cr: Cr, majority 0.96 × 3, 0.34, 0.33 and minority 0.24 × 2, 0.10 × 2, 0.09.", "The electrons with a U may settle in several states, and this is the lowest that a search found in this cell.", "The band gap is indirect, from a point near k = (0.43, 0.14, 0.43) to a point near k = (0.45, 0.09, 0.29). At their nearest, the two edges' k-points lie 0.12 Å⁻¹ apart. Both edges of the gap belong to the majority spin. The least direct gap within one spin lies at a point near k = (0.43, 0.12, 0.38). Here k is in the reciprocal axes of the conventional cell.", "The crystal has moments on Os, which has no U, and in our tests on such compounds so narrow a gap in r²SCAN+U was typically a seventh of HSE06's."]}, "run_times": {"relaxation_and_ground_state": ["The learned potential PET-OMat, first guess at the structure, which DFT may not use (18 atoms): 9 s on 4 vCPUs (AMD EPYC).", "r²SCAN+U single point, 14 runs (18 atoms): from 13 s (24 k-points, spin-polarised, light settings) to 3.0 min (48 k-points, spin-polarised) on 4 vCPUs (Intel Xeon), summing to 14 min.", "r²SCAN+U single point, 17 runs (spin-polarised): from 12 s (18 atoms, 196 k-points, light settings) to 4.6 min (36 atoms, 300 k-points) on 16 vCPUs (Intel Xeon), summing to 18 min.", "r²SCAN+U search for the lowest filling of the orbitals, 2 runs (18 atoms, 18 k-points, spin-polarised, light settings): 13 s to 4.0 min each on 4 vCPUs (Intel Xeon).", "r²SCAN+U relaxation, 8 runs (spin-polarised): from 54 s (18 atoms, 144 k-points, 6 steps) to 8.0 min (36 atoms, 54 k-points, 9 steps) on 16 vCPUs, summing to 22 min.", "r²SCAN+U single point with band energies, 5 runs (18 atoms, spin-polarised): from 22 s (60 k-points, bands at 19 k-points) to 60 s (180 k-points, bands at 51 k-points) on 16 vCPUs (Intel Xeon), summing to 3.9 min.", "r²SCAN+U+SOC single point with band energies, 2 runs (18 atoms, 60 k-points): 2.2 min (bands at 19 k-points) and 8.8 min (with a search for the band edges over many further k-points) on 16 vCPUs (Intel Xeon).", "Together these used 16 vCPU-hours."]}}